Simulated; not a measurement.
{"formula": "BaMn2Sb2", "space_group": "I4/mmm", "property": "electronic permittivity and Born charges", "method": {"name": "HSE06 perturbation theory, with the ions held, on the structure from r²SCAN+rVV10, in its magnetic order", "program": "dft", "known_error": "In our tests of HSE06 on 15 magnetic insulators, beside four in which it gave no value or didn't finish, the electronic permittivity was typically 6% from the measured one, and no crystal's mean error was much over 10%, except in two compounds of Eu, whose values were 20 and 51% too high."}, "notes": ["The indices and the reflectance, at normal incidence, hold well below the gap and above the vibrations, and the polarisability is by Clausius and Mossotti's relation. A single permittivity is a mean over directions, and the single index and the reflectance follow from the mean electronic permittivity. The principal indices are listed lowest first, and the birefringence is their spread.", "Tensors have x along a and y in the plane of a and b, and a Born tensor is that of the atom at its site's listed position, with a row for each direction of the field.", "The structure's stability wasn't tested in HSE06.", "The values leave out spin–orbit coupling.", "The remaining notes are on the crystal's structure and ground state.", "Without a U, the gap in r²SCAN+rVV10 of a compound with moments on an open d shell can be several times too narrow.", "r²SCAN+rVV10 can choose the wrong magnetic order, or give one to a crystal that really has none."], "caution": "Some of these results are doubtful; see the notes after them.", "structure": {"cell": {"a": 4.396, "c": 14.269}, "sites": [["Ba", "2a", 0, 0, 0], ["Mn", "4d", 0, 0.5, 0.25], ["Sb", "4e", 0, 0, 0.3643]], "relaxed_in": "r²SCAN+rVV10", "starting_structure": "a calculated one from the Materials Project"}, "values": {"electronic_permittivity": 11.5, "refractive_index": 3.4, "principal_refractive_indices": [3.361, 3.361, 3.47], "birefringence": 0.11, "reflectance_below_the_gap": 0.297, "electronic_polarisability_Å3_per_formula_unit": 25.6, "electronic_permittivity_tensor": [[11.3, 0, 0], [0, 11.3, 0], [0, 0, 12.0]], "born_charges_e": [{"site": "Ba", "mean": 3.37, "tensor": [[3.07, 0, 0], [0, 3.07, 0], [0, 0, 3.97]]}, {"site": "Mn", "mean": 1.14, "tensor": [[1.47, 0, 0], [0, 1.47, 0], [0, 0, 0.48]]}, {"site": "Sb", "mean": -2.82, "tensor": [[-3.0, 0, 0], [0, -3.0, 0], [0, 0, -2.47]]}]}, "ground_state": {"method": "r²SCAN+rVV10", "program": "dft", "energy_above_hull_meV_per_atom": 0, "magnetic_order": "antiferromagnetic"}, "notes_on_the_results": {"notes": ["Where the gap without exact exchange is narrow or closed, as it is here, HSE06's electronic permittivity can be far off."]}, "run_times": {"this_property": ["HSE06 single point (5 atoms, 75 k-points, spin-polarised): 30 s on 16 vCPUs (AMD EPYC).", "HSE06 DFPT permittivity and Born charges with their ground state (5 atoms, 75 k-points, 144-point k-mesh for the field's response in a reduced basis, 3×3×3 k-mesh for the exact exchange in that response, spin-polarised): 22 min on 32 vCPUs (Intel Xeon).", "Together these used 12 vCPU-hours."]}}